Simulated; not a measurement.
{"formula": "Sr6TaO8", "space_group": "Fm-3m", "property": "Raman spectrum", "method": {"name": "harmonic modes at Γ, from force constants by displacements in r²SCAN", "program": "The DFT code, with our own scripts for the modes and their symmetries", "known_error": "In our tests on 8 metals, half of 23 measured Raman lines were met within 2.1%, but three were 13 to 15% off."}, "notes": ["Only a few kinds of bond are examined in naming a mode's motion, so it may also stretch others.", "The lines' areas aren't calculated.", "Scattering by magnons is left out.", "The k-points can move a metal's low modes far: in our tests a denser mesh raised one by half in one metal, and made a large imaginary one real in another.", "The values leave out spin–orbit coupling.", "The remaining notes are on the crystal's structure and ground state.", "Without a U, r²SCAN can turn an insulating oxide or halide with moments into a metal.", "r²SCAN can give a metal moments that are too large, or that the real one lacks, and can choose the wrong order."], "caution": "Some of these results are doubtful; see the notes after them.", "structure": {"cell": {"a": 10.187}, "sites": [["Sr", "24d", 0, 0.25, 0.25], ["Ta", "4a", 0, 0, 0], ["O", "8c", 0.25, 0.25, 0.25], ["O", "24e", 0.1972, 0, 0]], "relaxed_in": "r²SCAN", "starting_structure": "a calculated one from the Alexandria database"}, "values": {"lines_allowed_by_symmetry": 4, "strongest_line_cm-1": null, "strongest_line_percent_of_area": null, "strongest_line_efficiency_1e-9_per_cm_per_sr": null, "total_efficiency_1e-9_per_cm_per_sr": null, "lines": [{"frequency_cm-1": 330, "symmetry": "T2g", "kinetic_energy_and_motion": "O 100%"}, {"frequency_cm-1": 430, "symmetry": "T2g", "kinetic_energy_and_motion": "O 100%; bends TaO₆ groups"}, {"frequency_cm-1": 507, "symmetry": "Eg", "kinetic_energy_and_motion": "O 100%; stretches Ta–O antisymmetrically"}, {"frequency_cm-1": 684, "symmetry": "A1g", "kinetic_energy_and_motion": "O 100%; stretches Ta–O symmetrically"}], "optical_modes_by_where_symmetry_allows_them": {"Raman": "A1g + Eg + 2T2g", "infrared": "6T1u", "neither Raman nor infrared": "A2u + Eu + T1g + 3T2u"}}, "ground_state": {"method": "r²SCAN", "program": "dft", "energy_above_hull_meV_per_atom": 63, "magnetic_order": "ferromagnetic", "kind_of_order_is_decided_in_this_method": false}, "notes_on_the_results": {"notes": ["In r²SCAN the crystal has no gap, so any laser would be in resonance.", "A separate calculation of its harmonic spectrum, by frozen waves, found no imaginary mode at its own wavevectors.", "The remaining notes are on the crystal's structure and ground state.", "The magnetic order is undecided, since a rougher run with opposed spins, which are slight within the atomic spheres, ended near or below parallel spins and wasn't followed up.", "The ground state's Fermi level lies about 1.1 eV above a gap of about 3.3 eV, with 1 electron between them for every 15 atoms."]}, "run_times": {"this_property": ["r²SCAN finite-difference Γ-point phonons with their ground state (15 atoms, 7×7×7 k-mesh, spin-polarised): 4.5 min on 16 vCPUs (Intel Xeon)."]}}